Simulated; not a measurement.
{"formula": "Ba2AuAl7", "space_group": "P4mm", "property": "electric field gradients and quadrupole couplings", "method": {"name": "r²SCAN", "program": "dft", "known_error": "These runs use's own PAW data, which differ from the ground state's."}, "notes": ["The gradients are for atoms at rest. Vzz is the tensor's principal value of largest size. A coupling is the size of eQVzz/h, for the isotope's tabulated quadrupole moment Q (Stone, IAEA, INDC(NDS)-0833, 2021). A site's number counts its element's sites in the structure's order.", "Spin–orbit coupling is left out, which can move the gradients at and beside Au. In our tests it moved some heavy elements' by next to nothing, and Bi's in Bi₂Se₃ by over half."], "caution": "Some of these results are doubtful; see the notes after them.", "values": {"sites": {"Ba1": {"Vzz_1e21_V_per_m2": 3.57, "asymmetry": 0.0, "isotope": "137Ba", "quadrupole_coupling_size_MHz": 20.4, "highest_NQR_line_MHz": 10.2}, "Ba2": {"Vzz_1e21_V_per_m2": 5.9, "asymmetry": 0.0, "isotope": "137Ba", "quadrupole_coupling_size_MHz": 33.7, "highest_NQR_line_MHz": 16.8}, "Au": {"Vzz_1e21_V_per_m2": -6.18, "asymmetry": 0.0, "Vzz_axis": "along c (towards a neighbouring Al)", "isotope": "197Au", "quadrupole_coupling_size_MHz": 81.8, "highest_NQR_line_MHz": 40.9}, "Al1": {"Vzz_1e21_V_per_m2": -0.54, "asymmetry": 0.0, "isotope": "27Al", "quadrupole_coupling_size_MHz": 1.92, "highest_NQR_line_MHz": 0.575}, "Al2": {"Vzz_1e21_V_per_m2": 0.13, "asymmetry": 0.0, "isotope": "27Al", "quadrupole_coupling_size_MHz": 0.449, "highest_NQR_line_MHz": 0.135}, "Al3": {"Vzz_1e21_V_per_m2": -0.24, "asymmetry": 0.0, "isotope": "27Al", "quadrupole_coupling_size_MHz": 0.851, "highest_NQR_line_MHz": 0.255}, "Al4": {"Vzz_1e21_V_per_m2": -1.68, "asymmetry": 0.55, "isotope": "27Al", "quadrupole_coupling_size_MHz": 5.95, "highest_NQR_line_MHz": 1.7}, "Al5": {"Vzz_1e21_V_per_m2": -2.15, "asymmetry": 0.22, "isotope": "27Al", "quadrupole_coupling_size_MHz": 7.62, "highest_NQR_line_MHz": 2.26}}}, "structure": {"cell": {"a": 4.529, "c": 11.325}, "sites": [["Ba", "1a", 0, 0, 0], ["Ba", "1b", 0.5, 0.5, 0.4991], ["Au", "1a", 0, 0, 0.3688], ["Al", "1a", 0, 0, 0.6044], ["Al", "1b", 0.5, 0.5, 0.1157], ["Al", "1b", 0.5, 0.5, 0.8749], ["Al", "2c", 0.5, 0, 0.2511], ["Al", "2c", 0.5, 0, 0.7431]], "relaxed_in": "r²SCAN", "starting_structure": "a guess, made by putting other elements into another crystal's structure, and relaxing or resizing it with learned potentials"}, "ground_state": {"method": "r²SCAN", "program": "dft", "energy_above_hull_meV_per_atom": 0, "magnetic_order": "none"}, "notes_on_the_results": {"notes": ["At Au, a coarser mesh of k-points changes the gradient by 9%.", "By Löwdin's projections in the DFT code, Au's d orbitals hold 9.56 electrons, and dxy + dx²−y² − (dxz + dyz)/2 − dz² is −0.01, with z along the axis of Vzz. These counts move charge from anions to cations, so they compare only between sites with like neighbours, and to about 0.03 electron. A positive imbalance makes Vzz more positive, but uneven p orbitals, which aren't counted, often outweigh it.", "The gradient at Au is less sure than the known error says. Those of linear gold(I) were 11 to 38% too small, and those of square-planar gold(III) up to 1.9 mm/s off, most of all where the measured one is near zero.", "At Ba1, Ba2, Al1, Al2, Al3, Al4 and Al5, a coarser mesh of k-points may change the gradient by up to a quarter, or by 0.04 × 10²¹ V/m² where it is small.", "The remaining notes are on the crystal's structure and ground state.", "Learned potentials relaxed some other structures of this formula and put them higher, and DFT didn't calculate them, so one may still be lower."]}, "run_times": {"this_property": ["r²SCAN single point with electric field gradients (10 atoms, 1,620 k-points): 54 s on 4 vCPUs (Intel Xeon).", "r²SCAN single point with electric field gradients on a coarser k-mesh as a check (10 atoms, 784 k-points): 58 s on 4 vCPUs (Intel Xeon).", "r²SCAN single point (10 atoms, 384 k-points): 12 s on 4 vCPUs (AMD EPYC).", "Together these used 8.3 vCPU-minutes."]}}